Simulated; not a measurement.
{"series": "Loss of X from ZnX as a radical, in the gas", "what_changes": "the ligand X", "about": "These values are gathered from the members' own records, and the series may have further members that aren't given here. A pair of members is compared in the methods that have both. The methods disagree on it if two put it in opposite orders, each by more than any stated margin, and it's otherwise too close to tell if one is within that margin. Signs are counted likewise. A percentage is null where the mean size is within the margin. Agreement between methods doesn't show that they're right.", "quantities": [{"quantity": "the reaction's enthalpy at 298 K, in kJ/mol", "methods_and_checks": ["Single points, in Gaussian bases, on PBE0-D3(BJ) structures, with shared vibrational and spin–orbit terms. CCSD(T) is in a triple-zeta basis, with MP2's correction to quadruple zeta. A member may never have been made. The check that follows covers only the members that are marked as within it. On 36 measured main-group bond enthalpies (nearly all to H, halogens or alkyls, and none of them to Ga or In), ωB97M-V is off by a mean of 10 kJ/mol (3.1%), and passes the marks that were set beforehand."], "members": [{"member": "ZnH (X = H)", "note": "It's within the check.", "ωB97M-V": 92.0, "PBE0-D3(BJ)": 93.3, "r²SCAN-D4": 110.6, "ωB97M(2)": 91.7, "CCSD(T)": 87.1}, {"member": "ZnMe (X = Me)", "note": "It's within the check.", "ωB97M-V": 68.7, "PBE0-D3(BJ)": 74.5, "r²SCAN-D4": 74.1, "ωB97M(2)": 72.2, "CCSD(T)": 68.2}, {"member": "ZnEt (X = Et)", "note": "It's within the check.", "ωB97M-V": 45.2, "PBE0-D3(BJ)": 50.7, "r²SCAN-D4": 51.1, "ωB97M(2)": 50.6, "CCSD(T)": 50.7}, {"member": "ZnF (X = F)", "note": "It's within the check.", "ωB97M-V": 283.9, "PBE0-D3(BJ)": 285.9, "r²SCAN-D4": 307.2, "ωB97M(2)": 287.0, "CCSD(T)": 282.9}, {"member": "ZnCl (X = Cl)", "note": "It's within the check.", "ωB97M-V": 210.5, "PBE0-D3(BJ)": 220.7, "r²SCAN-D4": 233.6, "ωB97M(2)": 210.1, "CCSD(T)": 201.5}, {"member": "ZnBr (X = Br)", "note": "It's within the check.", "ωB97M-V": 152.1, "PBE0-D3(BJ)": 172.3, "r²SCAN-D4": 184.5, "ωB97M(2)": 162.8, "CCSD(T)": 155.3}, {"member": "ZnI (X = I)", "note": "It's within the check.", "ωB97M-V": 93.3, "PBE0-D3(BJ)": 116.7, "r²SCAN-D4": 124.1, "ωB97M(2)": 105.9, "CCSD(T)": 98.0}, {"member": "Zn(NMe2) (X = NMe2, dimethylamido)", "ωB97M-V": 36.3, "PBE0-D3(BJ)": 42.5, "r²SCAN-D4": 50.5, "ωB97M(2)": 48.8, "CCSD(T)": 49.9}, {"member": "Zn(OH) (X = OH, hydroxo)", "ωB97M-V": 175.0, "PBE0-D3(BJ)": 178.6, "r²SCAN-D4": 193.7, "ωB97M(2)": 184.2, "CCSD(T)": 178.5}], "agreement": {"margin": 4.0, "all methods": {"on_each_member's_sign": {"agree": 9, "disagree": 0}, "on_each_pair's_order": {"agree": 34, "disagree": 0, "too_close_to_tell": 2}}, "PBE0-D3(BJ) against ωB97M-V": {"on_each_member's_sign": {"agree": 9, "disagree": 0}, "on_each_pair's_order": {"agree": 35, "disagree": 0, "too_close_to_tell": 1}, "mean_difference": 8.69, "mean_absolute_difference_as_percent_of_the_mean_size": 6.8, "mean_absolute_difference_in_changes_between_members_as_percent_of_their_mean_size": 8.9}, "r²SCAN-D4 against ωB97M-V": {"on_each_member's_sign": {"agree": 9, "disagree": 0}, "on_each_pair's_order": {"agree": 34, "disagree": 0, "too_close_to_tell": 2}, "mean_difference": 19.2, "mean_absolute_difference_as_percent_of_the_mean_size": 14.9, "mean_absolute_difference_in_changes_between_members_as_percent_of_their_mean_size": 11.7}, "ωB97M(2) against ωB97M-V": {"on_each_member's_sign": {"agree": 9, "disagree": 0}, "on_each_pair's_order": {"agree": 34, "disagree": 0, "too_close_to_tell": 2}, "mean_difference": 6.26, "mean_absolute_difference_as_percent_of_the_mean_size": 5.0, "mean_absolute_difference_in_changes_between_members_as_percent_of_their_mean_size": 6.3}, "CCSD(T) against ωB97M-V": {"on_each_member's_sign": {"agree": 9, "disagree": 0}, "on_each_pair's_order": {"agree": 34, "disagree": 0, "too_close_to_tell": 2}, "mean_difference": 1.68, "mean_absolute_difference_as_percent_of_the_mean_size": 4.0, "mean_absolute_difference_in_changes_between_members_as_percent_of_their_mean_size": 7.8}}}, {"quantity": "the length of the bond that breaks, in Å", "methods_and_checks": ["Relaxed in PBE0-D3(BJ), in the DFT code. On 33 measured gas-phase bond lengths, PBE0-D3(BJ) is off by a mean of 0.009 Å (0.5%), and passes the marks that were set beforehand."], "members": [{"member": "ZnH (X = H)", "PBE0-D3(BJ)": 1.599}, {"member": "ZnMe (X = Me)", "PBE0-D3(BJ)": 2.005}, {"member": "ZnEt (X = Et)", "PBE0-D3(BJ)": 2.043}, {"member": "ZnF (X = F)", "PBE0-D3(BJ)": 1.776}, {"member": "ZnCl (X = Cl)", "PBE0-D3(BJ)": 2.141}, {"member": "ZnBr (X = Br)", "PBE0-D3(BJ)": 2.284}, {"member": "ZnI (X = I)", "PBE0-D3(BJ)": 2.491}, {"member": "Zn(NMe2) (X = NMe2, dimethylamido)", "PBE0-D3(BJ)": 1.901}, {"member": "Zn(OH) (X = OH, hydroxo)", "PBE0-D3(BJ)": 1.813}]}]}